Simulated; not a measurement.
{"formula": "Ga4AsP3", "space_group": "P-43m", "property": "shifts of the vibrations at Γ with pressure", "method": {"name": "harmonic modes at Γ, from force constants by perturbation theory in r²SCAN, in cells with 2% less and more volume, with the shape and atoms relaxed", "program": "The DFT code, with our own scripts for the modes and their slopes", "known_error": "In our tests on 14 insulators without moments, half of 62 measured slopes, all under 10 cm⁻¹ per GPa, were met within 0.4, and nine in ten within 1.1."}, "notes": ["A Grüneisen parameter is −d ln ν/d ln V, and a slope is that times the frequency over the bulk modulus, both at zero pressure and 0 K.", "In our tests, two codes' Grüneisen parameters differed by up to 0.15 for lines above 170 cm⁻¹, and mostly by up to 0.4 for those from 90 to 150, and none under 90 was compared. For a line near 90 cm⁻¹ that pressure softens fast, they were −5.9 and −4.4.", "Polar modes are taken at their transverse frequencies.", "The remaining notes are on the crystal's structure and ground state.", "The gap in r²SCAN is typically 20 to 30% too narrow, by our tests."], "values": {"highest_mode_slope_cm-1_per_GPa": 5.3, "highest_mode_gruneisen_parameter": 1.24, "least_gruneisen_parameter_of_modes_from_50_cm-1": -0.9, "modes": [{"frequency_cm-1": 97, "symmetry": "T2", "allowed_in": "Raman and infrared", "gruneisen_parameter": -0.9, "slope_cm-1_per_GPa": -1.0, "kinetic_energy_and_motion": "Ga 69%, As 21%"}, {"frequency_cm-1": 106, "symmetry": "T1", "allowed_in": "neither Raman nor infrared", "gruneisen_parameter": -0.7, "slope_cm-1_per_GPa": -0.8, "kinetic_energy_and_motion": "Ga 81%, P 19%"}, {"frequency_cm-1": 246, "symmetry": "E", "allowed_in": "Raman", "gruneisen_parameter": 1.01, "slope_cm-1_per_GPa": 3.0, "kinetic_energy_and_motion": "Ga 100%"}, {"frequency_cm-1": 251, "symmetry": "A1", "allowed_in": "Raman", "gruneisen_parameter": 0.92, "slope_cm-1_per_GPa": 2.8, "kinetic_energy_and_motion": "Ga 100%; stretches Ga–As"}, {"frequency_cm-1": 263, "symmetry": "T2", "allowed_in": "Raman and infrared", "gruneisen_parameter": 1.38, "slope_cm-1_per_GPa": 4.3, "kinetic_energy_and_motion": "As 62%, Ga 36%; stretches Ga–As"}, {"frequency_cm-1": 350, "symmetry": "T1", "allowed_in": "neither Raman nor infrared", "gruneisen_parameter": 1.5, "slope_cm-1_per_GPa": 6.3, "kinetic_energy_and_motion": "P 81%, Ga 19%; stretches Ga–P"}, {"frequency_cm-1": 353, "symmetry": "T2", "allowed_in": "Raman and infrared", "gruneisen_parameter": 1.37, "slope_cm-1_per_GPa": 5.8, "kinetic_energy_and_motion": "P 73%, Ga 27%; stretches Ga–P"}, {"frequency_cm-1": 358, "symmetry": "T2", "allowed_in": "Raman and infrared", "gruneisen_parameter": 1.24, "slope_cm-1_per_GPa": 5.3, "kinetic_energy_and_motion": "P 94%; stretches Ga–P"}], "bulk_modulus_GPa": 84}, "structure": {"cell": {"a": 5.505}, "sites": [["Ga", "4e", 0.2542, 0.2542, 0.2542], ["As", "1a", 0, 0, 0], ["P", "3c", 0, 0.5, 0.5]], "relaxed_in": "r²SCAN", "starting_structure": "an ordered model of a disordered alloy, made by putting other elements into a structure from the Materials Project or the Crystallography Open Database and relaxing it with the learned potential PET-OMat"}, "ground_state": {"method": "r²SCAN", "program": "dft", "energy_above_hull_meV_per_atom": 6, "magnetic_order": "none"}, "notes_on_the_results": {"notes": ["A separate calculation of its harmonic spectrum, by frozen waves, found no imaginary mode at its own wavevectors."]}, "run_times": {"this_property": ["r²SCAN relaxation in a fixed cell, 3 runs (8 atoms, 256 k-points): from 8 s (1 step) to 13 s (2 steps) on 4 vCPUs (AMD EPYC), summing to 33 s.", "r²SCAN DFPT Γ-point phonons with their ground state, 3 runs (8 atoms, 5×5×5 k-mesh): 12 to 13 s each on 16 vCPUs, summing to 37 s.", "Together these used 12 vCPU-minutes."]}}